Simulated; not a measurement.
{"formula": "Sr1.875Ca1.125SiO", "space_group": "Pnma", "property": "random alloy", "of": {"alloy": "(Sr1-xCax)3SiO", "x": 0.375}, "method": {"name": "r²SCAN+rVV10 on a special quasirandom cell of 120 atoms, at 0 K and without the entropy of mixing; the gap is HSE06's without spin–orbit coupling, self-consistent on one k-point, plus what a dense mesh adds in the end members, and with degenerate band edges averaged", "program": "The DFT code, and icet 4.0 for the arrangement", "known_error": "In our tests on 27 semiconductors to which it gave under 1 eV, HSE06 missed the measured gap by 0.2 eV on average; in 15 alloys, mostly of tetrahedral semiconductors, its bowing was 0.2 eV off on average."}, "notes": ["The distances are means over each shared site's 2 nearest atoms.", "Ca is spread evenly over 2 kinds of site, though real atoms may prefer one."], "structure": {"cell": {"a": 6.922, "b": 9.799, "c": 6.941}, "sites": [[{"Sr": 0.625, "Ca": 0.375}, "4c", 0.0038, 0.25, 0.0476], [{"Sr": 0.625, "Ca": 0.375}, "8d", 0.2315, 0.0244, 0.7313], ["Si", "4c", 0.4897, 0.25, -0.0024], ["O", "4a", 0, 0, 0]], "relaxed_in": "r²SCAN+rVV10", "starting_structure": "one between the relaxed Sr3SiO and Ca3SiO, both begun in the structure of Sr3SiO, which is a measured one from the Crystallography Open Database"}, "values": {"band_gap_eV": 0.62, "band_gap_with_spin_orbit_eV": 0.62, "gap_type": "direct", "valence_top_at": "Γ", "conduction_bottom_at": "Γ", "bowing_at_this_x_eV": 0.14, "end_members_gaps_in_this_structure_eV": {"Sr3SiO": 0.7, "Ca3SiO": 0.57}, "mixing_energy_meV_per_atom": 19.6, "interaction_parameter_eV_per_shared_site": 0.14, "formation_energy_eV_per_atom": -1.564, "density_g_per_cm3": 3.58, "volume_Å3_per_atom": 23.54, "volume_above_vegards_law_percent": 0.3, "mean_nearest_neighbour_distances_Å": {"Sr–O": 2.52, "Ca–O": 2.39}}, "ground_state": {"method": "r²SCAN+rVV10", "program": "dft", "energy_above_hull_meV_per_atom": 42}, "notes_on_the_results": {"notes": ["Among measured and predicted phases the hull is of Sr2Si (Pnma), CaO (Fm-3m) and SrCaSi (Pnma), and lies 22 meV per atom below the end members in this structure, from which the mixing energy is taken.", "The structure is the supercell's average, in Sr3SiO's symmetry, and the atoms lie up to 0.25 Å from its sites. A learned potential took the relaxation's first steps, and DFT finished it.", "The formation energy is relative to fcc Ca, fcc Sr (ferromagnetic in r²SCAN+rVV10, unlike the real metal; the moments lower that metal by about 8 meV per Sr atom), diamond Si and O₂ molecules."]}, "run_times": {"this_property": ["r²SCAN+rVV10 single point (20 atoms, 24 k-points, spin-polarised): 26 s on 4 vCPUs (AMD EPYC).", "r²SCAN+rVV10 single point (20 atoms, 72 k-points): 9 s on 16 vCPUs (AMD EPYC).", "r²SCAN+rVV10 relaxation (20 atoms, 36 k-points, 5 steps): 12 s on 16 vCPUs (AMD EPYC).", "r²SCAN+rVV10 single point with band energies, 2 runs (20 atoms, 54 k-points): 6 s (bands at 5 k-points) and 16 s (bands at 74 k-points) on 16 vCPUs (AMD EPYC).", "The learned potential PET-MAD, first guess at the structure, which DFT may not use (20 atoms): 12 s on 4 vCPUs (AMD EPYC).", "r²SCAN+rVV10 single point, 4 runs (20 atoms): from 17 s (36 k-points, light settings) to 45 s (24 k-points, spin-polarised) on 4 vCPUs (Intel Xeon), summing to 2.1 min.", "r²SCAN+rVV10 single point (20 atoms, 36 k-points, spin-polarised, light settings): 13 s on 16 vCPUs (Intel Xeon).", "r²SCAN+rVV10 relaxation, 4 runs: from 15 s (20 atoms, 96 k-points, 2 steps) to 3.9 min (120 atoms, 2×2×2 k-mesh, 5 steps) on 16 vCPUs (Intel Xeon), summing to 4.8 min.", "r²SCAN+rVV10 single point with band energies, 4 runs: from 11 s (20 atoms, 72 k-points, bands at 90 k-points) to 65 s (120 atoms, 1 k-point, bands at 1 k-point) on 16 vCPUs, summing to 1.7 min.", "r²SCAN+rVV10 single point with band energies, 2 runs (20 atoms, 6 k-points, bands at 1 k-point): 12 to 13 s each on 4 vCPUs (Intel Xeon).", "The learned potential PET-MAD, relaxations of the shaken end members, with the choice of their supercell (120 atoms): 54 s on 4 vCPUs (AMD EPYC).", "HSE06 single point with band energies (20 atoms, 32 k-points, bands at 1 k-point): 41 s on 32 vCPUs (Intel Xeon).", "HSE06 single point with band energies, 3 runs (20 atoms, bands at 1 k-point): from 22 s to 42 s (both of those: 6 k-points) on 16 vCPUs (Intel Xeon), summing to 94 s.", "icet and the learned potential PET-MAD, search for a special quasirandom structure, and its relaxation to start DFT from (120 atoms): 89 s on 4 vCPUs (AMD EPYC).", "r²SCAN+rVV10+SOC single point with band energies, 2 runs (20 atoms, 6 k-points, bands at 1 k-point): 12 to 14 s each on 16 vCPUs (Intel Xeon).", "HSE06 single point with unfolded bands (120 atoms, 1 k-point, bands at 1 k-point): 25 min on 32 vCPUs (Intel Xeon).", "Together these used 16 vCPU-hours.", "Its runs, timed or not, include those on its pure end members."]}}